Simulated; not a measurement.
{"formula": "FeNbTe3", "space_group": "P2_1/m", "property": "lattice thermal conductivity", "of": {"temperature_K": 600}, "method": {"name": "the phonons' Boltzmann equation with three-phonon, four-phonon and isotope scattering but none by electrons or spins, and wave-like tunnelling between branches, on forces from r²SCAN+rVV10", "program": "The DFT code, phono3py 4.13 and FourPhonon 1.3, with our own scripts for the force constants", "known_error": "In our test of r²SCAN+rVV10 near 300 K on 14 crystals of layers or chains, and none of molecules, it was typically a factor of 1.4 from the measured value, and mostly too high. None of those was a metal or a magnet, or held hydrogen."}, "notes": ["The crystal is taken as perfectly ordered, and any mixing of its elements on one kind of site, as in a solid solution, would usually lower the conductivity, and greatly if their masses differ widely.", "The conductivity is a mean over directions, for the perfect lattice as it is at 0 K, whether or not that survives to this temperature.", "The force constants were fitted to the forces in 142 randomly displaced supercells, without the long-range forces of Born charges, for which the crystal's gap in r²SCAN+rVV10 is too narrow.", "Across weak bonds the value is the least sure: in three layered crystals, other random supercells moved it by 11 to 24%, and the ratio of the best direction to the worst by up to 37%.", "The forces are those of the antiferromagnetic state that was calculated, at 0 K. Heat that the spins carry is left out, and so is their scattering of phonons. That scattering would lower the lattice's part, above all where the spins are disordered. In our test at 300 K, MnF₂, MnO and MnTe, and NiO and Fe₂O₃ with a U, came out at 0.7 to 1.4 times their measured conductivities, but Cr₂O₃ at 3.4 times.", "The strongest bonds set the cubic forces' share, which says little of a loosely held atom.", "The carriers' medians are weighted by the heat that each mode carries, and that of the free path needn't be the product of the other two. These medians follow whichever modes still carry the heat, so more scattering can raise them.", "The carriers' speed along a direction is only its part that way, and the figures that name no direction are of the mean.", "Branches are counted from the lowest at each wavevector.", "The phonons' mesh has 1,071 wavevectors, and a listed mode's share of the heat is that of all its equivalent wavevectors together. The modes nearest Γ also stand for the longer waves that the mesh misses, so their shares, and those of the lowest frequencies, depend on the mesh.", "Tunnelling between branches is in the conductivity, and is left out of the shares of the heat and of the medians.", "As calculated, the crystal has no gap, or one of under 0.1 eV. Heat that electrons carry, which is most of a good metal's, is left out, and so is their scattering of phonons.", "An element's sites are numbered in the order in which the structure lists them.", "The heat capacity and the diffusivity too are the vibrations' alone.", "Wavevectors q are in the reciprocal axes of the conventional cell.", "The values leave out spin–orbit coupling.", "The remaining notes are on the crystal's structure and ground state.", "r²SCAN's large moments can open a gap in a chalcogenide or pnictide of Fe, Co or Ni that is really a metal, as FeSe is, though a real gap may also be over twice as wide.", "r²SCAN+rVV10 can choose the wrong magnetic order, or give one to a crystal that really has none."], "structure": {"cell": {"a": 7.615, "b": 3.689, "c": 10.475, "beta": 114.43}, "sites": [["Fe", "2e", 0.0354, 0.25, 0.4036], ["Nb", "2e", 0.9625, 0.25, 0.8028], ["Te", "2e", 0.2291, 0.25, 0.6777], ["Te", "2e", 0.3239, 0.25, 0.3401], ["Te", "2e", 0.7813, 0.25, 0.9977]], "relaxed_in": "r²SCAN+rVV10", "starting_structure": "a calculated one, made by putting other elements into a structure from the Materials Project or the Crystallography Open Database and relaxing it with the learned potential PET-OMat"}, "values": {"conductivity_W_per_m_K": 2.1, "conductivity_by_axis_W_per_m_K": {"a": 0.81, "b": 3.6, "c": 2.2}, "principal_conductivities_W_per_m_K": [0.52, 2.2, 3.6], "isotopically_pure_conductivity_W_per_m_K": 2.1, "conductivity_in_100_nm_grains_W_per_m_K": 1.6, "conductivity_by_axis_within_one_100_nm_grain_W_per_m_K": {"a": 0.56, "b": 3.0, "c": 1.6}, "frequency_below_which_heat_is_carried_in_100_nm_grains_cm-1": {"50%": 46, "90%": 84}, "percent_of_heat_by_the_lowest_three_branches_in_100_nm_grains": 63, "lattice_thermal_diffusivity_mm2_per_s": 1.4, "isochoric_heat_capacity_MJ_per_m3_K": 1.53, "heat_carriers": {"median_free_path_nm": 18, "median_speed_km_per_s": 1.6, "median_lifetime_ps": 10, "percent_of_heat_capacity_that_carries_half_the_heat": 2.3}, "heat_carriers_along_the_best_direction": {"median_speed_km_per_s": 1.4, "median_lifetime_ps": 7.8, "percent_of_heat_capacity_that_carries_half_the_heat": 2.8}, "heat_carriers_along_the_worst_direction": {"median_speed_km_per_s": 0.97, "median_lifetime_ps": 30, "percent_of_heat_capacity_that_carries_half_the_heat": 0.18}, "frequency_below_which_heat_is_carried_cm-1": {"50%": 38, "90%": 78}, "percent_of_heat_by_frequency_cm-1": {"0 to 20": 20, "20 to 40": 32, "40 to 60": 25, "60 to 80": 14, "80 to 100": 4, "100 to 120": 2, "over 120": 3}, "percent_of_heat_by_branch": {"1": 25, "2": 21, "3": 25, "4": 8, "5": 8, "6": 3, "7 to 30": 10}, "modes_that_carry_the_most_heat": [{"branch": 3, "at": "q = (0, 0, 1/7)", "equivalent_wavevectors": 2, "frequency_cm-1": 18, "speed_km_per_s": 3.6, "lifetime_ps": 48, "percent_of_heat": 1.6}, {"branch": 3, "at": "q = (0, 1/17, 0)", "equivalent_wavevectors": 2, "frequency_cm-1": 17, "speed_km_per_s": 3.2, "lifetime_ps": 51, "percent_of_heat": 1.5}, {"branch": 3, "at": "q = (1/9, 1/17, −1/9)", "equivalent_wavevectors": 4, "frequency_cm-1": 22, "speed_km_per_s": 3.1, "lifetime_ps": 30, "percent_of_heat": 1.4}, {"branch": 3, "at": "q = (0, 1/17, 1/7)", "equivalent_wavevectors": 4, "frequency_cm-1": 24, "speed_km_per_s": 3.4, "lifetime_ps": 26, "percent_of_heat": 1.4}, {"branch": 3, "at": "q = (1/9, 0, −1/9)", "equivalent_wavevectors": 2, "frequency_cm-1": 14, "speed_km_per_s": 3.2, "lifetime_ps": 47, "percent_of_heat": 1.3}, {"branch": 3, "at": "q = (1/9, 1/17, 2/63)", "equivalent_wavevectors": 4, "frequency_cm-1": 21, "speed_km_per_s": 2.8, "lifetime_ps": 28, "percent_of_heat": 1.0}, {"branch": 2, "at": "q = (1/9, 0, 2/63)", "equivalent_wavevectors": 2, "frequency_cm-1": 9, "speed_km_per_s": 2.0, "lifetime_ps": 82, "percent_of_heat": 0.9}, {"branch": 1, "at": "q = (1/9, 0, −1/9)", "equivalent_wavevectors": 2, "frequency_cm-1": 9, "speed_km_per_s": 1.8, "lifetime_ps": 100, "percent_of_heat": 0.9}], "heat_capacity_weighted_anharmonic_linewidth_percent_of_frequency": 2.6, "cubic_forces_at_classical_thermal_displacements_percent_of_harmonic": 27, "four_phonon_percent_of_heat_carrying_phonons_scattering": 7, "tunnelling_percent_of_conductivity": 4}, "ground_state": {"method": "r²SCAN+rVV10", "program": "dft", "energy_above_hull_meV_per_atom": 6, "magnetic_order": "antiferromagnetic"}, "notes_on_the_results": {"notes": ["The direction of the lowest principal value lies along the normal to b and c.", "The conductivity would be 8% higher without four-phonon scattering, and 5% lower in the relaxation-time approximation.", "Our own correction for the longest sound waves, which phono3py's mesh samples poorly, gives 8% of the conductivity.", "The grains' walls are taken to scatter every phonon. The conductivity in grains includes 0.10 W/(m K) of tunnelling, which was calculated again with the walls' scattering added to the modes' widths. The values by axis within one grain include tunnelling.", "Tunnelling isn't calculated again for the mean values without four-phonon scattering and with one isotope of each element, but is held at 0.10 W/(m K).", "By the fitted force constants, the lowest optical mode at Γ is 53 cm⁻¹, moving the atoms mostly along a, with 70% of its kinetic energy on Te (35% on Te2 and 24% on Te1), 18% on Nb and 12% on Fe; and the lowest mode of the waves that double the cell, at q = (1/2, 0, 0), is 22 cm⁻¹, moving the atoms mostly along c, with 70% of its kinetic energy on Te (29% on Te1 and 26% on Te3), 18% on Nb and 12% on Fe. Under 40 cm⁻¹ the fit can be off by tens of cm⁻¹, and can hide a weak instability. A mode can be low because its atoms are heavy, so these shares needn't show which atom is held most loosely.", "A separate calculation of its harmonic spectrum, by frozen waves, found no imaginary mode at its own wavevectors."]}, "run_times": {"this_property": ["Drawing of randomly displaced supercells: 2 s on 4 vCPUs (AMD EPYC).", "r²SCAN+rVV10 single point, 67 runs (spin-polarised): from 31 s (30 atoms, 3×3×3 k-mesh) to 4.9 min (50 atoms, 18 k-points) on 16 vCPUs, summing to 95 min.", "r²SCAN+rVV10 single point, 46 runs (spin-polarised): from 99 s (30 atoms, 3×3×3 k-mesh) to 15 min (40 atoms, 18 k-points) on 4 vCPUs, summing to 2.6 h.", "r²SCAN+rVV10 single point, 33 runs (spin-polarised): from 4 s (30 atoms, 3×3×3 k-mesh) to 8 s (50 atoms, 40 k-points) on one H100 GPU, summing to 3.1 min.", "phono3py and FourPhonon, phonon Boltzmann transport with three-phonon scattering and randomly sampled four-phonon processes, after a fit of force constants to given forces (10 atoms, 1,071 three-phonon q-points): 7.1 min on 16 vCPUs (AMD EPYC).", "Together these used 38 vCPU-hours and 3.1 min of an H100."]}}